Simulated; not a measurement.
{"formula": "C7H3ClN4", "space_group": "P2_1/c", "property": "relaxed structure and formation energy", "method": {"name": "r²SCAN+rVV10", "program": "dft", "known_error": "On molecular and organic crystals with hydrogen in our tests, none with a Hubbard U, it put 14 formation energies 0.1 eV per atom below their measured enthalpies, and made volumes 5% too small, on average. Its competing phases and elements may have used any of our builds. Put on one zero, their energies agreed within 0.13 meV per atom in nine of ten, but about one magnetic run in fifty ended in another state."}, "notes": ["The hull is built from a list of measured and predicted phases of these elements, in the same method. Most of those were relaxed by a learned potential and then loosely by DFT, which in a few left the potential's cell as it was.", "The formation energy leaves out zero-point energy, which matters with so much hydrogen, and in our tests those of compounds rich in N–H bonds lay 0.06 to 0.19 eV per atom below their measured enthalpies.", "The cohesive energy is relative to free atoms, and not to free molecules.", "An organic compound can lie far above the hull and still keep, since its bonds change only over high barriers.", "The groups are judged by their atoms' distances, and leave out bonds to metals.", "A label such as C1 counts that element's sites, in the structure's order.", "The formation energy is relative to graphite, H₂ molecules, N₂ molecules and Cl₂ molecules.", "Our list of phases has no other structure of this formula, so none was compared.", "In a crystal of molecules, the gap in r²SCAN+rVV10 was typically 35 to 45% narrower than by G₀W₀ in our tests."], "values": {"formation_energy_eV_per_atom": 0.166, "energy_above_hull_meV_per_atom": 394, "cohesive_energy_eV_per_atom": 5.27, "band_gap_eV": 2.06, "gap_is_direct": true, "least_direct_gap_eV": 2.06, "density_g_per_cm3": 1.65, "volume_Å3_per_atom": 11.97, "magnetic_order": "none", "covalent_groups_of_non_metals_per_formula_unit": {"C7H3ClN4": 1}, "dimensions_of_bonding": 0, "is_polar": false, "nearest_neighbours_Å": {"H–N": 1.03, "C–H": 1.08, "C–N": 1.16, "C–C": 1.37, "C–Cl": 1.72}, "neighbours": {"C1": "3 C (1 at 1.40, 1 at 1.41 and 1 at 1.42 Å)", "C2": "1 N at 1.30 Å, 1 C at 1.43 Å (N–C–C 124°) and 1 Cl at 1.72 Å", "C3": "1 N at 1.36 Å and 2 C at 1.42 and 1.43 Å", "C4 and C6": "1 N at 1.16 Å and 1 C at 1.40 to 1.41 Å (N–C–C 172 to 179°)", "C5 and C7": "1 H at 1.08 Å, 1 N at 1.35 Å and 1 C at 1.37 Å (N–C–C 119 to 121°)", "H1 and H3": "1 C at 1.08 Å", "H2": "1 N at 1.03 Å, facing 1 N at 1.84 Å (N–H···N 158°)", "N1": "2 C at 1.30 and 1.35 Å (119° apart)", "N2 and N4": "1 C at 1.16 Å", "N3": "1 H at 1.03 Å and 2 C at 1.35 and 1.36 Å (C–N–C 124°)", "Cl": "1 C at 1.72 Å"}, "lowest_mixture_of_other_formulas": [{"formula": "C", "share_of_atoms": 0.461}, {"formula": "NH4Cl", "space_group": "P-43m", "share_of_atoms": 0.3, "formation_energy_eV_per_atom": -0.706, "structure_is_from": "the Materials Project"}, {"formula": "N2", "space_group": "P4_2/mnm", "share_of_atoms": 0.217, "formation_energy_eV_per_atom": -0.047, "structure_is_from": "the Materials Project"}, {"formula": "C2Cl6", "space_group": "Pnma", "share_of_atoms": 0.022, "formation_energy_eV_per_atom": -0.301, "structure_is_from": "the Materials Project"}], "energy_above_that_mixture_meV_per_atom": 394}, "structure": {"cell": {"a": 5.707, "b": 7.856, "c": 16.675, "beta": 106.06}, "sites": [["C", "4e", 0.0489, 0.224, 0.4868], ["C", "4e", 0.0576, 0.7242, 0.3761], ["C", "4e", 0.087, 0.2078, 0.5741], ["C", "4e", 0.1264, 0.6748, 0.5689], ["C", "4e", 0.1912, 0.169, 0.745], ["C", "4e", 0.2078, 0.1405, 0.4491], ["C", "4e", 0.337, 0.0949, 0.7022], ["H", "4e", 0.2312, 0.1572, 0.8118], ["H", "4e", 0.3991, 0.0577, 0.5903], ["H", "4e", 0.4983, 0.0212, 0.7309], ["N", "4e", 0.0081, 0.742, 0.2958], ["N", "4e", 0.2561, 0.5958, 0.6218], ["N", "4e", 0.2804, 0.1154, 0.6189], ["N", "4e", 0.3375, 0.0687, 0.418], ["Cl", "4e", 0.3201, 0.614, 0.4242]], "relaxed_in": "r²SCAN+rVV10", "before_relaxation": {"source": "a measured one from the Crystallography Open Database", "space_group": "P2_1/c", "cell": {"a": 5.761, "b": 8.146, "c": 16.828, "beta": 105.85}, "sites": [["C", "4e", 0.05, 0.2228, 0.4866], ["C", "4e", 0.0503, 0.724, 0.3769], ["C", "4e", 0.0903, 0.2087, 0.5724], ["C", "4e", 0.1269, 0.6783, 0.5683], ["C", "4e", 0.1982, 0.1719, 0.7414], ["C", "4e", 0.207, 0.1394, 0.4486], ["C", "4e", 0.3382, 0.1004, 0.6997], ["H", "4e", 0.2381, 0.1613, 0.7986], ["H", "4e", 0.3699, 0.0722, 0.5902], ["H", "4e", 0.4722, 0.0389, 0.727], ["N", "4e", 0.0008, 0.7404, 0.2979], ["N", "4e", 0.256, 0.6019, 0.6184], ["N", "4e", 0.2802, 0.1197, 0.6166], ["N", "4e", 0.3343, 0.0691, 0.4191], ["Cl", "4e", 0.308, 0.6149, 0.4229]]}}, "measured": ["Measured at 295 K: a = 5.761 Å, b = 8.146 Å, c = 16.828 Å and β = 105.85° (Acta Crystallographica E, 2009; COD 2221229). The relaxed volume is 5.4% smaller. In the measured cell, the relaxed fractional coordinates put every atom but H within 0.09 Å of its measured place, and every H within 0.24 Å. A measured place of H is often rough, above all where it was found with X-rays, which hardly see H and put it too near the atom that it is bonded to."], "notes_on_the_results": {"notes": ["DFT reaches this structure both by itself and after a learned potential has taken the relaxation's first steps. No distortion of lower symmetry was looked for, except any that an order of spins or orbitals brings, so the crystal may be unstable against one.", "Its volume ends 5% smaller than in the measured structure from which it began. The calculation leaves out thermal and zero-point expansion.", "The strongest bonds, judged by their lengths, form separate C₇H₃N₄Cl groups, and the shortest contact between those is H–N at 1.84 Å. Between atoms other than H it is N–N at 2.82 Å.", "No moments survive from a start with parallel spins.", "The band gap is direct, at the zone-boundary point k = (0.5, 0, 0). The conduction bands are as low at a point near k = (0.29, 0, −0.74), to within 0.01 eV. Here k is in the reciprocal axes of the conventional cell."]}, "run_times": {"relaxation_and_ground_state": ["The learned potential PET-MAD, first guess at the structure, which DFT may not use (60 atoms): 38 s on 4 vCPUs (AMD EPYC).", "r²SCAN+rVV10 single point, 2 runs (60 atoms, 12 k-points, spin-polarised): 16 to 35 s each on 16 vCPUs (Intel Xeon).", "r²SCAN+rVV10 relaxation, 3 runs (60 atoms): from 17 s (60 k-points, 2 steps) to 35 s (8 k-points, 9 steps) on 16 vCPUs, summing to 87 s.", "r²SCAN+rVV10 single point with band energies, 4 runs (60 atoms, 12 k-points): from 11 s (bands at 17 k-points) to 25 s (bands at 57 k-points) on 16 vCPUs (Intel Xeon), summing to 71 s.", "Together these used 58 vCPU-minutes."]}}